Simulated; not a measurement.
{"title": "A matched pair for the selective deposition of Si₃N₄: SiH₃(NSi₂H₆), with no inhibitor, on Cu(111) and on SiOCH", "precursor": "SiH₃(NSi₂H₆) [trisilylamine]", "series": ["Selective deposition: each precursor, with no inhibitor, on two surfaces. The first is bare Cu(111), and the second is methylated amorphous SiO₂ (a model of SiOCH), with 2.8 Si–CH₃ and 1.4 OH per nm²"], "method": "Plane-wave PAW DFT, on periodic slabs. Learned potentials quenched any glass and proposed the poses and paths, and r²SCAN+rVV10 refined the lowest, so it gives the structures, bond lengths and charges. The other functionals' energies are single points on those structures, with hybrids only where the slab has a gap. A lower pose or path may exist, and only a few sorts of first reaction were searched.", "known_errors": "Such calculations failed our test of whether they predict a measured selectivity. A kinetic rule, which we fixed beforehand, turned their energies into a call of growth on one surface, on the other, or with no selectivity. It was right for 22 of 50 published cases (44%), where always saying “no selectivity” is right for 25. Of the 25 selective cases it got 6 and had 3 backwards, and it called 9 of the other 25 selective. Where all the functionals agreed it was right for 19 of 38. On 24 further cases it got 11, as does that same guess. This tests the slabs, the energies and that rule together, and says nothing of any one energy's accuracy. The simpler comparisons of rates that are given here weren't tested themselves, and neither they nor the methods' agreement should be read as a forecast of whether or where a film grows. Each surface is one small, ideal patch, which is taken to stay as it is. A rate is that of the most reactive site that was found, however scarce, so a face with few such sites can seem as reactive as one with many. Steps, grain boundaries, dirt, later reactions, the precursor's decomposition in the gas and the growth of nuclei are left out, so a ratio of first steps' rates isn't a film's selectivity. This method's transition states missed our check against measurements: r²SCAN+rVV10 put 18 of 19, mostly of small molecules on silicon and metals, lower against the gas than experiments do, and was off by 0.38 eV on average (76% of their mean size, or 3.7 decades in a rate at 250 °C), and rev-vdW-DF2 by 0.30 eV (59%). A second check judged r²SCAN+rVV10's mean errors by pass marks that we fixed beforehand. Its measurements are mostly of small molecules, and its desorptions mostly of weakly bound ones, near 200 K. The 55 free-energy barriers to desorption from metals were 22% off, mostly too high, which passes, but is no better than guessing one value for all (rev-vdW-DF2 was 30% off, mostly too low, and misses). Without Au and Ag r²SCAN+rVV10's error is 32%, which would miss. The 31 on bare oxides and graphite were 18% off, which passes (rev-vdW-DF2 was 29% off, and misses). The 20 prefactors of desorption were 1.5 decades off, mostly too high, which only just passes, but is no better than guessing one value for all. The 16 free-energy barriers to a first reaction on metals were 26% off, mostly too low, which misses (rev-vdW-DF2 was 26% off, mostly too low, and misses). The 14 free-energy barriers to a layer's decomposition on metals were 51% off, mostly too high, which misses, and is no better than guessing one value for all (rev-vdW-DF2 was 50% off, and misses). The worst was four times too high, in a perfect layer that left its fragments no free site, and 3 more layers gave no value. The 10 chances that a precursor reacts at a collision were 4.2 decades off, too high in 8, which misses, and is no better than guessing one value for all (rev-vdW-DF2 was 4.0 decades off, too high in 8, and misses). About half of those references are our estimates from the dose that saturates a face, whereas the calculation is for its best site. The 12 chances that H₂ or CH₄ reacts at a collision with a metal were 1.6 decades off, too high in 12, which passes (rev-vdW-DF2 was 1.0 decades off, too high in 10, and passes). The 43 full layers' densities were 27% off, which misses. On metals the outcome was right for 42 of 43 molecules that react on heating, and 18 of 27 that leave whole, which misses. Another 5 of its slowest cases hadn't ended. No rate was checked for a precursor of Mo, Ru or Hf, on a native oxide, or for any precursor on a layer. The SiOCH slab may not be in its lowest form. ", "definitions": "Energies are electronic ones, in eV, with no zero-point term. A binding energy, a top and a reaction energy count from the surface and the molecule apart, and are negative where they lie lower. A reaction's top is its highest saddle, or what stands in for one, and its products may lie higher still. Its barrier is that top above the whole molecule's bound state, as it's given. No barrier was searched between that state and the gas or a path's start, so the desorption barrier is taken as the binding's size. A reaction's values are those of the site where its path was followed, and its product may lie lower at another. A table of the fastest reaction's rates takes each method's own fastest at each temperature. A star marks what is bound to the surface, and ·H a molecule or ligand that has taken up a hydrogen.", "rates": {"about": "Rates are by transition-state theory, from each named method's energies on r²SCAN+rVV10's structures, with a value for each temperature. The spread is the range of the methods' logarithms. rev-vdW-DF2 and optB88-vdW are close kin, so their agreement shows little. Gases are ideal, with their translation, rigid rotation, symmetry number and spin. Calculated vibrations are r²SCAN+rVV10's harmonic ones, of the whole molecule and of the surface's light atoms that it engages. A small imaginary one counts as real, and any under 50 cm⁻¹ is raised to that. Estimated vibrations come from a rule of ours, which turns a gas's rigid motions into soft vibrations and is fitted to calculated ones, so their prefactors are only typical ones. On 919 calculated states, most of them outside that fit, it misses the free energy's thermal part by 12% on average (about 13-fold in a rate at 280 °C), and by far more with bulky ligands, so it's shifted to match a like calculated state where there is one. Every site is taken to cover 0.2 nm², to match the calculated one, to ignore its neighbours and to trap each molecule that strikes it while it's empty. Desorption follows from that by detailed balance. “At once” marks a constant over kT/h, about 10¹³ s⁻¹, where this theory fails and no spread is given. A reaction's rate is how fast an unreacted site is converted for good, if that were its only reaction. A product can fall back until its by-product leaves, or until a further step uses it up, which is assumed to take a second. Only the time that a site spends unreacted is counted, so a rate can exceed that step's. An H atom that splits off an arriving molecule on a metal is assumed not to return. The rate includes the wait for a molecule, so it can't exceed the collisions, and methods that all reach that limit may still differ on the barrier. Tunnelling, other conformers and a weakly bound molecule's free gliding are left out, so the spread isn't the whole error. These are single steps on an ideal face, and not rates of growth.", "celsius": [150, 250, 350], "pressures_Pa": {"precursor": 10}}, "surfaces": {"Cu(111)": {"is": "bare Cu(111)", "work_function_eV": {"r²SCAN+rVV10": 4.93}}, "SiOCH": {"is": "methylated amorphous SiO₂ (a model of SiOCH), with 2.8 Si–CH₃ and 1.4 OH per nm²", "note": "This is one patch of 1.5 nm² of one glass, whose sites differ from each other and from other patches'. It has strained small rings, and hollows about 5 Å deep. Its methyls are all on top, where a real low-k film also has them inside, and often pores.", "slab's_band_edges_from_the_vacuum_eV": {"r²SCAN+rVV10": {"highest_filled": -7.73, "lowest_empty": -1.43}, "HSE06-D3(BJ)": {"highest_filled": -8.57, "lowest_empty": -1.24}}}}, "precursor_on_the_clean_surfaces": {"Cu(111)": {"cell": "0.88 nm², 64 atoms before the gas, 4×4 k-points and 510 eV", "whole_molecule": {"held_by": "6 bonds between its Si and the face's Cu and 4 bonds between its H and the face's Cu", "shortest_distances_Å": {"its Si to the face's Cu": 2.36, "its H to the face's Cu": 1.62}, "its_most_stretched_bond": "Si–H, by 12%", "bader_charge_of_the_bound_molecule_e": -0.18, "binding_energy_eV": {"r²SCAN+rVV10": -1.33, "rev-vdW-DF2": -0.59, "optB88-vdW": -0.3, "spread": "1.03 eV (77%)"}, "vibrations": "calculated", "desorption": {"log10_prefactor_per_second_at_250_C": 19.1, "log10_rate_constant_per_second": {"r²SCAN+rVV10": [2.7, 5.8, 7.9], "rev-vdW-DF2": [11.5, 13.0, "at once"], "optB88-vdW": ["at once", "at once", "at once"]}}}, "fastest_reaction_by_r²SCAN+rVV10_at_250_C": {"equation": "SiH₃(NSi₂H₆) → SiH₂(NSi₂H₆)* + H*", "doubts": ["Some of these results are doubtful; see the notes after them."], "sort": "scission of its Si–H bond", "lengths_at_its_top_Å": {"Si–H, parting": 1.85}, "bader_charge_of_the_gas's_atoms_at_its_end_e": -0.43, "barrier_eV": {"r²SCAN+rVV10": 0.04, "rev-vdW-DF2": 0.05, "optB88-vdW": 0.08, "spread": "0.04 eV"}, "top_eV": {"r²SCAN+rVV10": -1.29, "rev-vdW-DF2": -0.53, "optB88-vdW": -0.22, "spread": "1.07 eV (83%)"}, "reaction_energy_eV": {"r²SCAN+rVV10": -1.83, "rev-vdW-DF2": -1.06, "optB88-vdW": -0.78, "spread": "1.05 eV (57%)"}, "vibrations": "calculated", "log10_prefactor_per_second_at_250_C": 13.0, "notes_on_the_results": {"doubts": ["By r²SCAN+rVV10 at 250 °C its H could return within a second, so its rate holds only if that H is carried off.", "Its reaction energy is that of a lower form of the product, to which no way was calculated."]}}, "log10_rate_of_the_fastest_reaction_per_site_per_second": {"r²SCAN+rVV10": [4.4, 4.3, 4.3], "rev-vdW-DF2": [4.4, 3.9, 3.2], "optB88-vdW": [2.0, 1.2, 0.7], "spread": [2.4, 3.1, 3.6]}, "other_reactions": [{"equation": "SiH₃(NSi₂H₆) → SiH₃* + NSi₂H₆*", "r²SCAN+rVV10": {"top_eV": -0.5, "reaction_energy_eV": -0.99}, "notes_on_the_results": {"doubts": ["At 250 °C its product mostly falls back."]}}]}, "SiOCH": {"cell": "1.45 nm², 109 atoms before the gas, 1×1 k-points and 540 eV", "whole_molecule": {"held_by": "no bond or hydrogen bond, going by distances", "shortest_distances_Å": {"its Si to the face's O": 3.25}, "bader_charge_of_the_bound_molecule_e": 0.02, "binding_energy_eV": {"r²SCAN+rVV10": -0.53, "rev-vdW-DF2": -0.54, "optB88-vdW": -0.77, "HSE06-D3(BJ)": -0.73, "ωB97M-V": -0.62, "spread": "0.24 eV (45%)"}, "vibrations": "calculated", "desorption": {"log10_prefactor_per_second_at_250_C": 16.7, "log10_rate_constant_per_second": {"r²SCAN+rVV10": [11.7, 12.7, "at once"], "rev-vdW-DF2": [11.6, 12.6, "at once"], "optB88-vdW": [8.8, 10.3, 11.3], "HSE06-D3(BJ)": [9.3, 10.7, 11.7], "ωB97M-V": [10.6, 11.8, 12.5], "spread": [2.9, 2.4, null]}}}, "fastest_reaction_by_r²SCAN+rVV10_at_250_C": {"equation": "O–H* + SiH₃(NSi₂H₆) → O–SiH₃* + disilazane", "sort": "exchange of its NSi₂H₆ with the face's O–H", "lengths_at_its_top_Å": {"O–H, parting": 1.39, "H–N, forming": 1.14, "Si–O, forming": 2.25}, "barrier_eV": {"r²SCAN+rVV10": 0.98, "rev-vdW-DF2": 0.92, "optB88-vdW": 0.99, "HSE06-D3(BJ)": 1.04, "ωB97M-V": 1.08, "spread": "0.16 eV (16%)"}, "top_eV": {"r²SCAN+rVV10": 0.45, "rev-vdW-DF2": 0.38, "optB88-vdW": 0.21, "HSE06-D3(BJ)": 0.31, "ωB97M-V": 0.46, "spread": "0.25 eV (56%)"}, "reaction_energy_with_the_by_product_in_the_gas_eV": {"r²SCAN+rVV10": -0.57, "rev-vdW-DF2": -0.55, "optB88-vdW": -0.63, "HSE06-D3(BJ)": -0.6, "ωB97M-V": -0.59, "spread": "0.08 eV (14%)"}, "desorption_barrier_of_the_by_product_eV": {"r²SCAN+rVV10": 0.38, "rev-vdW-DF2": 0.36, "optB88-vdW": 0.52, "HSE06-D3(BJ)": 0.51, "ωB97M-V": 0.43, "spread": "0.16 eV (42%)"}, "vibrations": "calculated", "log10_prefactor_per_second_at_250_C": 11.3}, "log10_rate_of_the_fastest_reaction_per_site_per_second": {"r²SCAN+rVV10": [-6.9, -5.8, -5.1], "rev-vdW-DF2": [-6.0, -5.1, -4.5], "optB88-vdW": [-4.0, -3.5, -3.2], "HSE06-D3(BJ)": [-5.2, -4.4, -3.9], "ωB97M-V": [-7.0, -5.9, -5.1], "spread": [3.0, 2.4, 1.9]}, "other_reactions": [{"equation": "O–H* + SiH₃(NSi₂H₆) → O–SiH₂(NSi₂H₆)* + H₂", "r²SCAN+rVV10": {"top_eV": 0.89, "reaction_energy_with_the_by_product_in_the_gas_eV": -1.42}}]}}, "comparison": {"about": "These are calculated steps on ideal slabs, and no forecast of whether or where a film grows, even where the methods agree. A rule that we built on such steps called 22 of 50 published cases of selective deposition rightly (44%), where always saying “no selectivity” gets 25. What follows comes from the same states as the rates above. The precursor's uptake is how often an empty site gains it for at least a second. Where the bound molecule stays that long, every collision is assumed to count, less any that a calculated saddle before that state turns back. Otherwise it's the collisions times the chance of its likeliest reaction that leaves its central atom there. It has a range where a product can fall back or carry that atom off, or where the whole molecule, if it ignored its neighbours, would fill most sites but leaves within a second, as the further step that uses that state up takes a second or no time. Where r²SCAN+rVV10 has a by-product leave within that second, its calculated exit is the further step, and gives no range.", "log10_of_the_precursor's_uptake_on_Cu(111)_over_that_on_SiOCH": {"r²SCAN+rVV10": [11.2, 10.2, 9.4], "rev-vdW-DF2": [10.4, 9.1, 7.7], "optB88-vdW": [6.0, 4.7, 3.8], "spread": [5.2, 5.5, 5.6]}, "at_250_C": "By r²SCAN+rVV10, on Cu(111) the precursor is taken up by reacting (SiH₃(NSi₂H₆) → SiH₂(NSi₂H₆)* + H*), at about 10^4 s⁻¹. On Cu(111) that holds only if the H that it loses doesn't return. On SiOCH the precursor is taken up by reacting (O–H* + SiH₃(NSi₂H₆) → O–SiH₃* + disilazane), at about 10^-6 s⁻¹. Its calculated uptake is at least tenfold faster on Cu(111) by all 3 methods."}, "run_times": {"about": "Measured hours of all the calculations that this pair draws on, most of which other records share. A card is a GPU.", "programs": ["dft", "dft", "PET-MAD-S 1.6.0", "simple-dftd3 1.7"], "r²SCAN+rVV10": {"core_hours": 248.06}, "rev-vdW-DF2": {"core_hours": 29.64}, "optB88-vdW": {"core_hours": 34.96}, "HSE06-D3(BJ)": {"core_hours": 19.7}, "ωB97M-V": {"core_hours": 52.04, "card_hours": 0.01}, "searches, and other runs": {"core_hours": 85.15, "card_hours": 0.05}}}